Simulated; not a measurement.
{"formula": "KAlF4", "space_group": "P4/mbm", "property": "electronic permittivity and Born charges", "method": {"name": "HSE06 perturbation theory, with the ions held, on the structure from r²SCAN", "program": "dft", "known_error": "In our tests of HSE06 on 19 crystals without moments, the electronic permittivity was typically 2% from the measured one, and at worst 35% too low."}, "notes": ["The indices and the reflectance, at normal incidence, hold well below the gap and above the vibrations, and the polarisability is by Clausius and Mossotti's relation. A single permittivity is a mean over directions, and the single index and the reflectance follow from the mean electronic permittivity. The principal indices are listed lowest first, and the birefringence is their spread.", "Tensors have x along a and y in the plane of a and b, and a Born tensor is that of the atom at its site's listed position, with a row for each direction of the field. An element's sites are numbered in the structure's order.", "The remaining notes are on the crystal's structure and ground state.", "The gap of a halide in r²SCAN is typically 25 to 35% too narrow, by our tests."], "caution": "Some of these results are doubtful; see the notes after them.", "values": {"electronic_permittivity": 1.91, "refractive_index": 1.38, "principal_refractive_indices": [1.375, 1.385, 1.385], "birefringence": 0.01, "reflectance_below_the_gap": 0.026, "electronic_polarisability_Å3_per_formula_unit": 4.32, "electronic_permittivity_tensor": [[1.92, 0, 0], [0, 1.92, 0], [0, 0, 1.89]], "born_charges_e": [{"site": "K", "mean": 1.19, "tensor": [[1.19, 0.01, 0], [0.01, 1.19, 0], [0, 0, 1.2]]}, {"site": "Al", "mean": 2.89, "tensor": [[2.97, -0.09, 0], [0.09, 2.97, 0], [0, 0, 2.73]]}, {"site": "F1", "mean": -1.02, "tensor": [[-0.91, 0.01, 0], [-0.01, -0.91, 0], [0, 0, -1.23]]}, {"site": "F2", "mean": -1.02, "tensor": [[-1.17, 0.41, 0], [0.41, -1.17, 0], [0, 0, -0.74]]}]}, "structure": {"cell": {"a": 5.023, "c": 6.17}, "sites": [["K", "2c", 0, 0.5, 0.5], ["Al", "2a", 0, 0, 0], ["F", "4e", 0, 0, 0.2866], ["F", "4g", 0.1942, 0.6942, 0]], "relaxed_in": "r²SCAN", "starting_structure": "a measured one from the Crystallography Open Database"}, "ground_state": {"method": "r²SCAN", "program": "dft", "energy_above_hull_meV_per_atom": 0, "magnetic_order": "none"}, "notes_on_the_results": {"notes": ["The structure's stability wasn't tested in HSE06. In r²SCAN a vibration at Γ is imaginary, at 39i cm⁻¹."]}, "run_times": {"this_property": ["HSE06 single point (12 atoms, 3×3×3 k-mesh): 7 s on 16 vCPUs (AMD EPYC).", "HSE06 DFPT permittivity and Born charges with their ground state (12 atoms, 3×3×3 k-mesh, further k-points of its own for the field's response): 26 s on 16 vCPUs (AMD EPYC).", "Together these used 8.8 vCPU-minutes."]}}